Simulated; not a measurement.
{"formula": "Cs2YbCl4", "space_group": "I4/mmm", "property": "dielectric response", "method": {"name": "r²SCAN perturbation theory for the field, and r²SCAN+rVV10 finite displacements for the vibrations, at 0 K", "program": "dft", "known_error": "In our tests against measurements, in r²SCAN, electronic permittivities under 5, in transition metals' compounds, were typically 10% off (4 crystals), and static ones under 20 were 4% off (85, mostly measured at room temperature)."}, "notes": ["In our tests on crystals that have gaps under 1.5 eV and no Pb or Bi, the electronic permittivity was up to 40% off.", "The indices and the reflectance, at normal incidence, hold well below the gap and above the vibrations, and the polarisability is by Clausius and Mossotti's relation. A single permittivity is a mean over directions, and the single index and the reflectance follow from the mean electronic permittivity. The principal indices are listed lowest first, and the birefringence is their spread.", "Tensors have x along a and y in the plane of a and b, and a Born tensor is that of the atom at its site's listed position, with a row for each direction of the field. An element's sites are numbered in the structure's order.", "The listed frequencies are harmonic, at Γ and transverse, with each degenerate set given once. Stability away from Γ wasn't calculated.", "The remaining notes are on the crystal's structure and ground state.", "r²SCAN binds trivalent Yb too weakly, by about 0.6 eV for each Yb atom beyond its usual error, and divalent YbCl₂ by 0.4, in our tests against measurement.", "r²SCAN puts ytterbium's filled 4f states too high, so the real gap may be much wider than r²SCAN's.", "The ground state's two gaps alone don't show whether spin–orbit coupling has inverted the bands.", "With spin–orbit coupling a gap in r²SCAN+rVV10 is usually too narrow, unless the bands are inverted, so it needn't be nearer the real one than the gap without."], "caution": "Some of these results are doubtful; see the notes after them.", "structure": {"cell": {"a": 5.325, "c": 17.134}, "sites": [["Cs", "4e", 0, 0, 0.3571], ["Yb", "2a", 0, 0, 0], ["Cl", "4c", 0, 0.5, 0], ["Cl", "4e", 0, 0, 0.1585]], "relaxed_in": "r²SCAN+rVV10", "starting_structure": "a calculated one from the Materials Project"}, "values": {"static_permittivity": 7.45, "electronic_permittivity": 2.86, "ionic_permittivity": 4.59, "refractive_index": 1.69, "principal_refractive_indices": [1.653, 1.709, 1.709], "birefringence": 0.056, "reflectance_below_the_gap": 0.066, "electronic_polarisability_Å3_per_formula_unit": 22.2, "static_permittivity_tensor": [[8.52, 0, 0], [0, 8.52, 0], [0, 0, 5.3]], "electronic_permittivity_tensor": [[2.92, 0, 0], [0, 2.92, 0], [0, 0, 2.73]], "born_charges_e": [{"site": "Cs", "mean": 1.29, "tensor": [[1.26, 0, 0], [0, 1.26, 0], [0, 0, 1.36]]}, {"site": "Yb", "mean": 2.27, "tensor": [[2.38, 0, 0], [0, 2.38, 0], [0, 0, 2.05]]}, {"site": "Cl1", "mean": -1.21, "tensor": [[-1.0, 0, 0], [0, -1.83, 0], [0, 0, -0.79]]}, {"site": "Cl2", "mean": -1.22, "tensor": [[-1.03, 0, 0], [0, -1.03, 0], [0, 0, -1.59]]}], "infrared_active_frequencies_cm-1": [49, 72, 76, 97, 110, 194, 263], "permittivity_that_each_adds": [1.37, 1.07, 0.19, 1.11, 0.42, 0.25, 0.19], "other_optical_frequencies_cm-1": [42, 73, 76, 92, 203], "highest_polar_longitudinal_frequency_cm-1": 278}, "ground_state": {"method": "r²SCAN+rVV10", "program": "dft", "energy_above_hull_meV_per_atom": 6, "magnetic_order": "none"}, "notes_on_the_results": {"notes": ["The least direct gap is only 0.70 eV in r²SCAN+rVV10, whose gaps are usually too narrow, so the electronic permittivity and the figures that grow with it may be too large. In our tests r²SCAN's ε∞ was 7% above measurement in GaAs, but 29% in Cu₂O, whose band edge has d states.", "Of the 4.59 that the ions add to the mean permittivity, 1.37 comes from the vibration at 49 cm⁻¹ (kinetic energy 49% Cs, 32% Yb and 19% Cl), 1.11 from that at 97 cm⁻¹ (89% Cl) and 1.07 from that at 72 cm⁻¹ (79% Cl and 21% Yb). The polar vibrations' mean frequency, weighted by what each adds and taken over inverse squares, is 68 cm⁻¹.", "The lowest optical vibration's kinetic energy is 98% Cs, and the highest one's 89% Cl and 11% Yb.", "Spin–orbit coupling more than halves the gap in r²SCAN+rVV10, so these values, which leave it out, may be far off.", "The structure's symmetry forbids piezoelectricity."]}, "run_times": {"this_property": ["r²SCAN+rVV10 finite-difference Γ-point phonons with their ground state (7 atoms, 147 k-points): 3.7 min on 16 vCPUs (AMD EPYC).", "r²SCAN DFPT permittivity and Born charges with their ground state (7 atoms, 147 k-points, 256-point k-mesh for the field's response in a reduced basis, 576-point k-mesh for the sum of the electric susceptibility): 2.6 min on 16 vCPUs (AMD EPYC).", "Together these used 1.7 vCPU-hours."]}}